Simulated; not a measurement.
{"formula": "Mg4Pt2GeSi", "space_group": "P-6m2", "property": "Bader charges", "method": {"name": "r²SCAN, with Bader's analysis of the density", "program": "our DFT code", "known_error": "In our tests on over 100 crystals, our DFT code's and VASP's mean charges of an element differed by 0.01 e in the median, and by about 0.3 e at most, in perchlorates, where our DFT code's match a calculation with all the electrons."}, "notes": ["Sites are numbered by element in the order of the structure's list, and are given only where an element's atoms differ by 0.05 e or more.", "A Bader charge is not an oxidation state: in a salt it's usually smaller, and in an alloy it also counts how the atoms share the space.", "Our own script averages the atoms' charges, and gives any maximum of the density on a bond between two like atoms of a non-metal or metalloid to those atoms.", "Electrons between the atoms, as in an electride, count as an atom's unless the density has a maximum there.", "The values leave out spin–orbit coupling."], "structure": {"cell": {"a": 4.328, "c": 8.497}, "sites": [["Mg", "2g", 0, 0, 0.335], ["Mg", "2h", "1/3", "2/3", 0.1667], ["Pt", "1a", 0, 0, 0], ["Pt", "1d", "1/3", "2/3", 0.5], ["Ge", "1e", "2/3", "1/3", 0], ["Si", "1f", "2/3", "1/3", 0.5]], "relaxed_in": "r²SCAN", "starting_structure": "a calculated one from the Open Quantum Materials Database"}, "values": {"mean_charges_e": {"Mg": 1.57, "Pt": -2.94, "Ge": -0.31, "Si": -0.11}, "charges_of_unlike_sites_e": {"Pt1": -2.8, "Pt2": -3.07}, "mean_basin_volumes_Å3": {"Mg": 6.2, "Pt": 35.6, "Ge": 21.4, "Si": 20.4}}, "ground_state": {"method": "r²SCAN", "program": "our DFT code", "energy_above_hull_meV_per_atom": 42, "magnetic_order": "none"}, "run_times": {"this_property": ["Our DFT code, r²SCAN single point with Bader charges (8 atoms, 864 k-points): 22 s on 4 vCPUs (AMD EPYC)."]}}